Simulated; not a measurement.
{"formula": "Sc4Ru2Zn", "space_group": "R-3m", "property": "plasma frequency and Fermi velocity", "method": {"name": "r²SCAN", "program": "The DFT code and BoltzTraP2 26.3.1", "known_error": "In our tests on 28 metals, its plasma frequencies missed the measured ones by 13% in the median and were mostly too high, most of all in the magnets Fe and FeSn, at 1.7 and 2.6 times the measured."}, "notes": ["BoltzTraP2 interpolated the bands from 512 irreducible k-points. The sums over the Fermi surface are at 300 K, without spin–orbit coupling. The plasma frequency is Drude's, unscreened. All electrons are taken to have one mean free path λ, which isn't calculated. Correlations that make electrons heavier are left out."], "values": {"plasma_frequency_eV": 3.66, "rms_fermi_velocity_1e5_m_per_s": 3.72, "resistivity_times_mean_free_path_1e-16_ohm_m2": 14.5, "lowest_plasma_frequency_eV": 3.3, "highest_plasma_frequency_eV": 3.82, "resistivity_times_mean_free_path_along_best_axis_1e-16_ohm_m2": 13.4, "resistivity_times_mean_free_path_along_worst_axis_1e-16_ohm_m2": 17.2}, "structure": {"cell": {"a": 4.576, "c": 21.715}, "sites": [["Sc", "6c", 0, 0, 0.1303], ["Sc", "6c", 0, 0, 0.3821], ["Ru", "6c", 0, 0, 0.2546], ["Zn", "3a", 0, 0, 0]], "relaxed_in": "r²SCAN", "starting_structure": "a calculated one from the Alexandria database"}, "ground_state": {"method": "r²SCAN", "program": "dft", "energy_above_hull_meV_per_atom": 108, "magnetic_order": "none"}, "notes_on_the_results": {"notes": ["The plasma frequency is 3.82 eV in the ab plane and 3.30 along c, with a root mean square of 3.66. On their own k-mesh, these sums have 0.69 states per eV and atom at the Fermi level.", "The resistivity times λ is 13.4 × 10⁻¹⁶ Ω m² in the ab plane and 17.2 along c, with a harmonic mean of 14.5."]}, "run_times": {"this_property": ["r²SCAN single point with band energies, 2 runs (7 atoms, 392 k-points): 10 s (bands at 72 k-points) and 20 s (bands at 168 k-points) on 4 vCPUs (AMD EPYC).", "r²SCAN single point with band energies, 3 runs (7 atoms, 392 k-points): from 9 s (bands at 320 k-points) to 13 s (bands at 512 k-points) on 16 vCPUs (AMD EPYC), summing to 32 s.", "BoltzTraP2, band interpolation and Boltzmann transport, 3 runs (7 atoms, 5 bands): from 4 s (72 irreducible k-points) to 4 s (512 irreducible k-points) on 4 vCPUs (Intel Xeon), summing to 12 s.", "Together these used 11 vCPU-minutes."]}}